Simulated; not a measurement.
{"formula": "Rb3Tb2YO6", "space_group": "C2/m", "property": "effective masses", "method": {"name": "r²SCAN without spin–orbit coupling or phonons, as the bare bands' conductivity masses, averaged over each edge's carriers at 300 K", "program": "Our DFT code and BoltzTraP2 26.3.1", "known_error": "We have no test with 4f electrons in the core, and in our tests against HSE06 with spin–orbit coupling, r²SCAN's mean masses were 8% off for the electrons of 12 semiconductors and 13% off for the holes of nine, which were mostly too light."}, "notes": ["A carrier's mass is the harmonic mean over directions.", "The distance to the next band is the least at one k-point, among the states within 0.1 eV of the edge.", "Real 4f levels, which are left out, can lie within the gap, and then take the place of a band edge.", "Coordinates of k are in the reciprocal axes of the conventional cell.", "The remaining notes are on the crystal's structure and ground state.", "Tb is calculated as trivalent, with its 4f electrons held in the core, so their moment and levels are left out. Its PAW file is pslibrary's, regenerated with an added f projector that was set by agreement with VASP.", "Tb's filled 4f level can really lie above the anions' bands, and narrow the gap greatly.", "The gap in r²SCAN is usually too narrow, unless a real 4f level lies inside it."], "values": {"electron_mass_mₑ": 0.59, "electron_masses_by_direction_mₑ": {"along a": 0.57, "along b": 0.57, "normal to the ab plane": 0.64}, "electron_density_of_states_mass_mₑ": 1.3, "effective_density_of_conduction_states_at_300_K_per_cm3": 3.8e+19, "conduction_bottom_at": "zone-boundary point k = (0.5, 0.5, −0.5)", "distance_to_the_next_conduction_band_eV": 0.92, "hole_mass_mₑ": 2.4, "hole_masses_by_direction_mₑ": {"at 4° from a": 1.9, "along b": 2.2, "at 4° from the normal to the ab plane": 3.5}, "hole_density_of_states_mass_mₑ": 8.0, "effective_density_of_valence_states_at_300_K_per_cm3": 5.7e+20, "valence_top_at": "Γ", "distance_to_the_next_valence_band_eV": 0.0}, "structure": {"cell": {"a": 6.054, "b": 10.485, "c": 6.82, "beta": 107.21}, "sites": [["Rb", "2a", 0, 0, 0], ["Rb", "4g", 0, 0.3333, 0], ["Tb", "4h", 0, 0.1667, 0.5], ["Y", "2d", 0, 0.5, 0.5], ["O", "4i", 0.2268, 0, 0.6765], ["O", "8j", 0.2248, 0.334, 0.6764]], "relaxed_in": "r²SCAN", "starting_structure": "a calculated one from the Alexandria database"}, "ground_state": {"method": "r²SCAN", "program": "our DFT code", "energy_above_hull_meV_per_atom": 0, "magnetic_order_without_4f_moments": "none"}, "notes_on_the_results": {"notes": ["Two bands meet at the valence top, to within 5 meV."]}, "run_times": {"this_property": ["Our DFT code, r²SCAN single point with band energies (12 atoms, 48 k-points, bands at 77 k-points): 21 s on 4 vCPUs (Intel Xeon).", "Our DFT code, r²SCAN single point with band energies, 4 runs (12 atoms, 48 k-points): from 9 s (bands at 260 k-points) to 28 s (bands at 288 k-points) on 16 vCPUs (Intel Xeon), summing to 77 s.", "BoltzTraP2, band interpolation and Boltzmann transport (12 atoms, 8 bands, 585 irreducible k-points): 6 s on 4 vCPUs (AMD EPYC).", "Together these used 22 vCPU-minutes."]}}